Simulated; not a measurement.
{"formula": "GeNb2O6", "space_group": "C2/c", "property": "phonon spectrum", "method": {"name": "harmonic phonons by finite displacements in r²SCAN", "program": "Our DFT code for the forces and phonopy 4.13 for the interpolation, with our own scripts for the force constants and sums", "known_error": "In our tests of r²SCAN, 11 of 136 crystals with a measured structure had an imaginary mode, and in 7 crystals whose lowest mode was at 20i to 73i cm⁻¹, VASP's lay within 9 cm⁻¹ of it."}, "notes": ["The force constants are from frozen waves at 6 distinct wavevectors, on a superlattice that is at least 9 Å across.", "The LO–TO splitting is from Born charges and ε∞ found by perturbation theory in our DFT code with r²SCAN.", "The optical frequencies at Γ are without the shift of the longitudinal modes.", "The zone's boundary is listed only where a wave doubles the cell.", "The dispersion's lines are in the reciprocal axes of the conventional cell, and run from Γ up to the wave that doubles the primitive cell. A point with * is interpolated, which is least sure for the lowest branches, and can make a real mode imaginary. At ζ = 0 the longitudinal modes have their shift for that direction. On a superlattice under 10 Å across, a low mode with * can be off by half or more, as one was in our test of HfVGe.", "A negative frequency is an imaginary one.", "Wavevectors q are in the reciprocal axes of the conventional cell.", "The remaining notes are on the crystal's structure and ground state.", "The gap in r²SCAN is typically 20 to 30% too narrow, by our tests."], "caution": "Some of these results are doubtful; see the notes after them.", "structure": {"cell": {"a": 16.8, "b": 4.887, "c": 5.552, "beta": 90.51}, "sites": [["Ge", "4e", 0, 0.1832, 0.25], ["Nb", "8f", 0.1682, 0.2432, 0.6785], ["O", "8f", 0.0685, 0.0801, 0.6006], ["O", "8f", 0.142, 0.4567, 0.9356], ["O", "8f", 0.2183, 0.0633, 0.3496]], "relaxed_in": "r²SCAN", "starting_structure": "a calculated one from the Open Quantum Materials Database"}, "values": {"has_imaginary_modes": true, "most_imaginary_frequency_cm-1": -116, "most_imaginary_at": "Γ", "highest_frequency_cm-1": 933, "optical_frequencies_at_gamma_cm-1": [-116, -58, 100, 105, 117, 129, 139, 145, 177, 178, 187, 188, 197, 216, 222, 231, 236, 254, 258, 258, 263, 274, 274, 302, 312, 322, 340, 342, 359, 361, 382, 383, 408, 420, 423, 437, 442, 450, 453, 468, 475, 552, 562, 602, 622, 682, 684, 728, 793, 877, 908], "highest_longitudinal_frequency_at_gamma_cm-1": 928, "frequencies_at_zone_boundary_cm-1": {"q = (1/2, 1/2, 0)": [-89, -57, 78, 94, 118, 128, 133, 143, 154, 154, 164, 167, 168, 199, 200, 211, 212, 221, 231, 235, 258, 260, 272, 274, 282, 286, 299, 302, 319, 332, 339, 353, 366, 380, 383, 402, 404, 416, 445, 447, 464, 469, 488, 499, 555, 575, 590, 682, 682, 735, 758, 771, 922, 927], "q = (1, 0, 1/2)": [-74, -74, 90, 90, 121, 121, 131, 131, 162, 162, 177, 177, 189, 189, 194, 194, 220, 220, 233, 233, 260, 260, 265, 265, 292, 292, 310, 310, 336, 336, 364, 364, 367, 367, 400, 400, 408, 408, 437, 437, 447, 447, 502, 502, 562, 562, 608, 608, 704, 704, 852, 852, 891, 891], "q = (1/2, 1/2, 1/2)": [-71, -64, 85, 99, 104, 113, 117, 122, 126, 143, 148, 168, 181, 199, 202, 206, 221, 240, 246, 250, 252, 255, 263, 269, 287, 293, 321, 326, 332, 342, 351, 361, 365, 372, 389, 395, 397, 408, 426, 427, 452, 453, 476, 525, 542, 564, 583, 604, 692, 700, 836, 839, 876, 877], "q = (0, 0, 1/2)": [-58, -58, 86, 86, 112, 112, 148, 148, 156, 156, 180, 180, 185, 185, 212, 212, 223, 223, 237, 237, 245, 245, 264, 264, 272, 272, 319, 319, 349, 349, 357, 357, 386, 386, 392, 392, 409, 409, 439, 439, 457, 457, 487, 487, 570, 570, 597, 597, 702, 702, 848, 848, 896, 896], "q = (1, 0, 0)": [-42, -25, 50, 53, 86, 97, 104, 112, 133, 141, 142, 173, 177, 184, 185, 192, 219, 225, 242, 246, 248, 253, 268, 277, 284, 300, 302, 313, 317, 317, 352, 375, 377, 380, 387, 392, 412, 424, 424, 439, 442, 465, 472, 554, 561, 611, 613, 667, 679, 727, 778, 796, 879, 907]}, "dispersion_cm-1": {"(ζ, 0, 0)": {"ζ = 0": [-58, -28, 0, 0, 0, 105, 117, 129, 136, 139, 145, 177, 178, 187, 189, 197, 216, 231, 236, 246, 254, 258, 263, 264, 274, 275, 302, 312, 327, 340, 342, 361, 379, 382, 383, 408, 420, 423, 437, 443, 450, 453, 468, 552, 562, 602, 622, 665, 682, 724, 782, 793, 877, 908], "ζ = 1/2*": [-51, -26, 32, 34, 60, 102, 105, 125, 130, 144, 150, 167, 179, 185, 191, 195, 220, 224, 237, 243, 256, 256, 265, 274, 278, 282, 302, 312, 323, 330, 352, 356, 378, 385, 387, 403, 418, 423, 430, 440, 442, 460, 472, 553, 562, 605, 619, 665, 680, 725, 780, 795, 878, 907], "ζ = 1": [-42, -25, 50, 53, 86, 97, 104, 112, 133, 141, 142, 173, 177, 184, 185, 192, 219, 225, 242, 246, 248, 253, 268, 277, 284, 300, 302, 313, 317, 317, 352, 375, 377, 380, 387, 392, 412, 424, 424, 439, 442, 465, 472, 554, 561, 611, 613, 667, 679, 727, 778, 796, 879, 907]}, "(0, ζ, 0)": {"ζ = 0": [-116, -58, 0, 0, 0, 100, 105, 117, 129, 139, 145, 177, 178, 187, 188, 216, 222, 231, 236, 254, 254, 257, 258, 263, 274, 302, 311, 322, 336, 342, 350, 359, 361, 382, 383, 410, 420, 423, 442, 445, 450, 462, 475, 552, 562, 569, 602, 682, 684, 728, 765, 793, 908, 928], "ζ = 1/2*": [-90, -58, 81, 96, 114, 128, 135, 149, 152, 156, 157, 164, 171, 195, 199, 210, 216, 229, 229, 242, 245, 262, 266, 277, 277, 297, 297, 305, 317, 328, 340, 354, 367, 376, 387, 399, 407, 417, 443, 448, 461, 476, 481, 499, 555, 578, 588, 682, 682, 735, 758, 772, 921, 928], "ζ = 1": [-42, -25, 50, 53, 86, 97, 104, 112, 133, 141, 142, 173, 177, 184, 185, 192, 219, 225, 242, 246, 248, 253, 268, 277, 284, 300, 302, 313, 317, 317, 352, 375, 377, 380, 387, 392, 412, 424, 424, 439, 442, 465, 472, 554, 561, 611, 613, 667, 679, 727, 778, 796, 879, 907]}, "(0, 0, ζ)": {"ζ = 0": [-58, 0, 0, 0, 26, 105, 117, 129, 134, 139, 145, 177, 178, 187, 193, 197, 216, 224, 231, 236, 254, 258, 263, 263, 274, 302, 312, 320, 340, 342, 359, 361, 382, 383, 397, 408, 420, 423, 437, 450, 453, 468, 469, 518, 552, 562, 602, 622, 682, 726, 793, 863, 877, 908], "ζ = 1/4*": [-61, -33, 53, 56, 91, 118, 137, 137, 140, 143, 155, 175, 180, 192, 198, 208, 221, 224, 226, 240, 251, 252, 257, 274, 279, 290, 306, 332, 337, 344, 357, 368, 371, 376, 403, 406, 413, 425, 432, 446, 458, 462, 466, 509, 562, 566, 590, 633, 652, 757, 790, 873, 879, 905], "ζ = 1/3*": [-61, -45, 68, 72, 109, 115, 141, 143, 146, 154, 160, 176, 181, 194, 199, 215, 222, 223, 228, 245, 246, 253, 254, 273, 278, 280, 306, 333, 344, 345, 355, 365, 372, 376, 405, 406, 408, 414, 435, 443, 459, 461, 469, 503, 567, 568, 588, 618, 668, 740, 812, 869, 886, 903], "ζ = 1/2": [-58, -58, 86, 86, 112, 112, 148, 148, 156, 156, 180, 180, 185, 185, 212, 212, 223, 223, 237, 237, 245, 245, 264, 264, 272, 272, 319, 319, 349, 349, 357, 357, 386, 386, 392, 392, 409, 409, 439, 439, 457, 457, 487, 487, 570, 570, 597, 597, 702, 702, 848, 848, 896, 896]}}, "density_of_states": {"bin_width_cm-1": 50, "percent_of_modes": [0, 4, 9, 10, 10, 10, 8, 10, 9, 5, 2, 5, 2, 2, 1, 2, 2, 2, 2], "percent_imaginary": 3.7}, "mean_frequency_cm-1": null, "zero_point_energy_meV_per_atom": null, "vibrational_entropy_J_per_K_mol_atoms": null, "isochoric_heat_capacity_J_per_K_mol_atoms": null}, "ground_state": {"method": "r²SCAN", "program": "our DFT code", "energy_above_hull_meV_per_atom": 23, "magnetic_order": "none"}, "notes_on_the_results": {"notes": ["There are imaginary modes at 6 of the 6 wavevectors that were calculated. The lowest calculated mode is 116i cm⁻¹ at Γ. It has 58% of its kinetic energy on Ge and 41% on O. So the crystal would distort at 0 K, unless zero-point motion prevents it. Heat can make such a structure stable, which harmonic phonons can't show.", "The sums over the modes don't count as values, since they need every mode to be real. With every imaginary mode, which is 3.7% of all, taken as a real one of the same size, the sums over the zone give a mean frequency of 352 cm⁻¹, a zero-point energy of 65.5 meV per atom, and at 298 K an entropy of 20.2 and a heat capacity of 19.2 J/(K·mol of atoms).", "The remaining notes are on the crystal's structure and ground state.", "Another structure of this formula, one built by analogy with a form of SnNb₂O₆, in space group Cc, lies 6 meV per atom below the crystal."]}, "run_times": {"this_property": ["Our DFT code, r²SCAN single point (18 atoms, 120 k-points): 28 s on 4 vCPUs (AMD EPYC).", "Our DFT code, r²SCAN single point, 127 runs: from 12 s (18 atoms, 120 k-points) to 50 s (36 atoms, 60 k-points) on 16 vCPUs (AMD EPYC), summing to 65 min.", "Our DFT code, r²SCAN DFPT permittivity and Born charges with their ground state (18 atoms, 72 k-points, further k-points of its own for the field's response): 15 s on 16 vCPUs (AMD EPYC).", "phonopy, phonon spectrum and thermal properties from given force constants (18 atoms): 23 s on 4 vCPUs (Intel Xeon).", "phonopy, phonon density of states from given force constants (18 atoms): 11 s on 4 vCPUs (Intel Xeon).", "phonopy, phonon dispersion from given force constants (18 atoms): 2 s on 4 vCPUs (Intel Xeon).", "Together these used 17 vCPU-hours."]}}